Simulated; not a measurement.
{"formula": "CoCl2", "space_group": "R-3m", "property": "relaxed structure and ground state", "method": {"name": "PBE", "program": "dft", "in_general": "The crystal is relaxed with density functional theory in a plane-wave PAW code, using PBE, a GGA functional, with spin. DFT starts from a learned potential's guess (PET-MAD or PET-OMat) where that lies near the starting structure, and from the starting structure too where the guess goes far. A few collinear magnetic orders are tried wherever a moment survives, and the relaxation keeps the starting symmetry unless such an order lowers it. All this is at 0 K, for perfectly ordered crystals, without zero-point energy, spin–orbit coupling, a Hubbard U or long-range dispersion forces."}, "caution": "Some of these results are doubtful; see the notes after them.", "values": {"volume_Å3_per_atom": 24.28, "density_g_per_cm3": 2.96, "formation_energy_eV_per_atom": -0.614, "band_gap_eV": 0.39, "least_direct_gap_eV": 0.41, "magnetic_order": "antiferromagnetic", "net_spin_moment_μB_per_formula_unit": 0.0, "largest_atomic_spin_moment_μB": 2.51}, "structure": {"cell": {"a": 3.551, "c": 20.013}, "sites": [["Co", "3a", 0, 0, 0], ["Cl", "6c", 0, 0, 0.2672]], "relaxed_in": "PBE", "starting_structure": "a measured one from the Crystallography Open Database", "before_relaxation": {"space_group": "R-3m", "cell": {"a": 3.543, "c": 17.431}, "sites": [["Co", "3a", 0, 0, 0], ["Cl", "6c", 0, 0, 0.25]]}}, "measured": ["Measured at an unlisted temperature: a = 3.543 Å and c = 17.431 Å (Zeitschrift für Kristallographie 88, 136, 1934; COD 1011293). Cells that old were often given in kX units, and so may be 0.2% too short. The relaxed volume is 15.3% larger. In the measured cell, the relaxed fractional coordinates put every atom within 0.30 Å of its measured place."], "notes_on_the_results": {"notes": ["Relaxed CoCl₂: space group R-3m, 3 atoms in the primitive cell, 24.28 Å³ per atom, 2.96 g/cm³", "Neighbours: Co has 6 Cl at 2.44 Å [CoCl₆ octahedron, angles 87 to 93°]. Cl has 3 Co at 2.44 Å. The shortest Co–Co distance is 3.55 Å.", "The strongest bonds, judged by their lengths, form layers, and the shortest contact between those is Cl–Cl at 4.51 Å.", "DFT ends in this structure both from the starting structure and from a learned potential's guess.", "Formation energy: −0.614 eV per atom, from ferromagnetic hcp Co (space group P6_3/mmc) and Cl₂ molecules.", "Magnetism: undecided, since the lowest states are too close to rank with confidence. One has a net moment of 3.0 μB per formula unit, and the results here are for another, which is antiferromagnetic, with no net moment. Spins are parallel out to 6.15 Å, and opposed in all of the Co–Co pairs at 6.98 Å and in none at 7.10 Å. The spins form alternating (001) layers, 6.7 Å apart. The moments within atomic spheres, whose radii are about 0.4 of each atom's shortest bond and so grow with it, are Co ±2.51, Cl ±0.17 μB.", "This is the lowest state found from 12 collinear starts. On the structure relaxed from parallel spins, rougher runs with fewer k-points give the states these energies in meV per Co, by the share of Co–Co pairs that are opposed: this order (none at 3.55 Å, none at 6.15 Å and all at 7.02 Å), −0.5; none at 3.55 Å, none at 6.15 Å and half at 7.02 Å, −0.2; parallel, 0; 1/3 at 3.55 Å, 2/3 at 6.15 Å and 1/6 at 7.02 Å, +2.9. With each relaxed and with the full k-points, this state lies 0.5 meV per Co below parallel spins. In the rougher runs, an opposed order at +2.9 meV per Co has a gap in PBE that is 0.07 eV wider than parallel spins'. The list leaves out further states, from +11.2 up.", "Band gap (PBE): 0.39 eV, indirect. The least direct gap is 0.41 eV. That is in the zone of the magnetic cell, which is twice as large as the crystal's primitive cell and folds its bands."]}, "run_times": {"this_calculation": ["PBE single point, 18 runs: from 1 s (3 atoms, 196 k-points, light settings) to 25 s (6 atoms, 128 k-points, spin-polarised, light settings) on 4 vCPUs (Intel Xeon), summing to 3.3 min.", "PBE relaxation, 5 runs (spin-polarised): from 10 s (3 atoms, 196 k-points, 2 steps) to 85 s (6 atoms, 289 k-points, 6 steps) on 4 vCPUs (Intel Xeon), summing to 3.4 min.", "PBE single point with band energies, 3 runs (6 atoms, 289 k-points, spin-polarised): from 36 s (bands at 30 k-points) to 45 s (bands at 113 k-points) on 4 vCPUs (Intel Xeon), summing to 2.0 min.", "Together these used 35 vCPU-minutes."]}}